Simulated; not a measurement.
{"formula": "Cs5P5Se12", "space_group": "P-4", "property": "relaxed structure and ground state", "method": {"name": "rev-vdW-DF2", "program": "VASP 6.6.1", "in_general": "The crystal is relaxed with density functional theory in VASP, a plane-wave PAW code, using rev-vdW-DF2, a nonlocal van der Waals functional, with spin. DFT starts from a learned potential's guess (PET-MAD or PET-OMat) where that lies near the starting structure, and from the starting structure too where the guess goes far. A few collinear magnetic orders are tried wherever a moment survives, and the relaxation keeps the starting symmetry unless such an order lowers it. All this is at 0 K, for perfectly ordered crystals, without zero-point energy, spin–orbit coupling or a Hubbard U. VASP gives the energies, forces and stresses, and our own optimiser moves the atoms and the cell, with the stress corrected for the finite cutoff."}, "structure": {"cell": {"a": 13.831, "c": 7.542}, "sites": [["Cs", "2e", 0, 0, 0.2481], ["Cs", "4h", 0.029, 0.3231, 0.2541], ["Cs", "4h", 0.3196, 0.3455, 0.7326], ["P", "2g", 0, 0.5, 0.7522], ["P", "4h", 0.1154, 0.7456, 0.7474], ["P", "4h", 0.2033, 0.6055, 0.736], ["Se", "4h", 0.0357, 0.3129, 0.7495], ["Se", "4h", 0.1318, 0.5198, 0.963], ["Se", "4h", 0.1529, 0.8245, 0.5048], ["Se", "4h", 0.1548, 0.8188, 0.9944], ["Se", "4h", 0.1599, 0.5297, 0.4924], ["Se", "4h", 0.3557, 0.6275, 0.7774]], "relaxed_in": "rev-vdW-DF2", "starting_structure": "a measured one from the Crystallography Open Database", "before_relaxation": {"space_group": "P-4", "cell": {"a": 13.968, "c": 7.546}, "sites": [["Cs", "2e", 0, 0, 0.2477], ["Cs", "4h", 0.0355, 0.324, 0.2544], ["Cs", "4h", 0.3124, 0.3453, 0.7288], ["P", "2g", 0, 0.5, 0.754], ["P", "4h", 0.1125, 0.7436, 0.7463], ["P", "4h", 0.1994, 0.6076, 0.7322], ["Se", "4h", 0.0355, 0.3129, 0.7479], ["Se", "4h", 0.1275, 0.5222, 0.9526], ["Se", "4h", 0.1473, 0.822, 0.5089], ["Se", "4h", 0.1492, 0.8144, 0.991], ["Se", "4h", 0.1651, 0.5356, 0.4867], ["Se", "4h", 0.3466, 0.6302, 0.7868]]}}, "values": {"volume_Å3_per_atom": 32.79, "density_g_per_cm3": 4.07, "formation_energy_eV_per_atom": -0.619, "band_gap_eV": 1.26, "least_direct_gap_eV": 1.39, "magnetic_order": "none"}, "measured": ["Measured at 292 K: a = 13.968 Å and c = 7.546 Å (Chung et al., Chemical Communications, 2007; COD 7102351). The relaxed volume is 2.0% smaller. In the measured cell, the relaxed fractional coordinates put every atom within 0.15 Å of its measured place."], "notes_on_the_results": {"notes": ["Relaxed Cs₅P₅Se₁₂: space group P-4, 44 atoms in the primitive cell, 32.79 Å³ per atom, 4.07 g/cm³", "Neighbours: Cs1 has 8 Se at 3.72 to 3.81 Å, 2 Cs at 3.74 and 3.80 Å and 2 P at 3.86 Å [2 more Se at 4.36 Å]. Cs2 has 10 Se at 3.60 to 3.83 Å. Cs3 has 11 Se at 3.72 to 4.52 Å. P1 has 4 Se (2 at 2.43 and 2 at 2.63 Å). P2 has 3 Se (2 at 2.19 and 1 at 2.24 Å), 1 P at 2.29 Å and 1 Cs at 3.86 Å. P3 has 3 Se (1 at 2.15, 1 at 2.20 and 1 at 2.31 Å) and 1 P at 2.29 Å. Se1 has 2 P at 2.24 and 2.63 Å (100° apart) and 3 Cs (1 at 3.74, 1 at 3.81 and 1 at 3.95 Å). Se2 has 2 P at 2.31 and 2.43 Å (84° apart) and 4 Cs at 3.77 to 4.35 Å. Se3 and Se4 have 1 P at 2.19 Å and 5 Cs at 3.60 to 3.86 Å. Se5 has 1 P at 2.20 Å and 4 Cs (1 at 3.72, 1 at 3.77 and 2 at 3.83 Å). Se6 has 1 P at 2.15 Å and 4 Cs (3 at 3.77 to 3.95 and 1 at 4.52 Å).", "Formation energy: −0.619 eV per atom, from bcc Cs (space group Im-3m), black P (space group Cmce; measured enthalpies usually start from red P or else from white P, which lies higher) and trigonal Se (space group P3_121).", "Magnetism: no moments survive from a start with parallel spins.", "Band gap (rev-vdW-DF2): 1.26 eV, indirect, from Γ to M. The least direct gap is 1.39 eV, at M."]}, "run_times": {"this_calculation": ["The learned potential PET-MAD, first guess at the structure, which DFT may not use (44 atoms): 14 s on 4 vCPUs (AMD EPYC).", "VASP, rev-vdW-DF2 single point, 2 runs (44 atoms): 5.6 min (4 k-points, spin-polarised, light settings) and 7.3 min (16 k-points) on 32 vCPUs.", "The learned potential PET-OMat, finite-difference Hessian to precondition DFT's relaxation (44 atoms): 12 s on 4 vCPUs (AMD EPYC).", "VASP, rev-vdW-DF2 relaxation (44 atoms, 4 k-points, 5 steps): 16 min on 32 vCPUs (Intel Xeon).", "VASP, rev-vdW-DF2 single point with band energies (44 atoms, 8 k-points, bands at 55 k-points): 20 min on 32 vCPUs (AMD EPYC).", "Together these used 26 vCPU-hours."]}}